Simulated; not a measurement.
{"formula": "FeAl3", "space_group": "P4_2/mnm", "property": "elastic stiffness", "method": {"name": "r²SCAN, from the stresses under strains of about 1% with the atoms relaxed, at 0 K", "program": "dft", "known_error": "In our tests of r²SCAN on semiconductors and insulators without moments, the bulk modulus was typically 6% from the measured one (167 crystals), and the shear modulus 4%, mostly too high (57)."}, "notes": ["The constants are the independent ones, in Voigt's notation, with x along a and y in the plane of a and b.", "The first three moduli are a polycrystal's, as Hill's means of Reuss's and Voigt's bounds, and they give the sound speeds and the Debye temperature. The hydrostatic bulk modulus is a single crystal's, in the limit of zero pressure. The minimum conductivity is Cahill's estimate of what vibrations alone would carry in the same solid fully disordered, at high temperature, and isn't the crystal's.", "An elastically stable crystal can still have unstable vibrations.", "The remaining notes are on the crystal's structure and ground state.", "r²SCAN puts the magnetic metals Cr, Fe and Co too low in energy beside many of their compounds, so one that has been made can seem unstable, most of all where that element is among its competing phases.", "In an intermetallic compound, boride, carbide or silicide of a transition metal, the gap in r²SCAN can be too wide as well as too narrow."], "structure": {"cell": {"a": 6.239, "c": 6.266}, "sites": [["Fe", "4f", 0.1545, 0.1545, 0], ["Al", "4c", 0, 0.5, 0], ["Al", "8j", 0.344, 0.344, 0.2628]], "relaxed_in": "r²SCAN", "starting_structure": "a calculated one from the Alexandria database"}, "values": {"bulk_modulus_GPa": 121, "shear_modulus_GPa": 82.2, "young_modulus_GPa": 201, "poisson_ratio": 0.22, "elastically_stable": true, "elastic_constants_GPa": {"C11": 241, "C12": 61.1, "C13": 89.4, "C33": 146, "C44": 107, "C66": 101}, "density_g_per_cm3": 3.73, "hydrostatic_bulk_modulus_GPa": 119, "bulk_modulus_bounds_GPa": [119, 123], "shear_modulus_bounds_GPa": [75.6, 88.7], "universal_anisotropy_index": 0.9, "bulk_over_shear_modulus": 1.47, "young_moduli_along_x_y_z_GPa": [185, 185, 92.5], "linear_compressibilities_along_x_y_z_per_TPa": [2.01, 2.01, 4.4], "longitudinal_sound_speed_km_per_s": 7.86, "transverse_sound_speed_km_per_s": 4.7, "mean_sound_speed_km_per_s": 5.2, "debye_temperature_K": 624, "minimum_lattice_thermal_conductivity_W_per_m_K": 1.6}, "measured": ["Measured on Al3Fe (C2/m): Young's modulus 130 GPa.", "Measured on Al3Fe (C2/m): density 3.89 g/cm³.", "Measured on FeAl3 (monoclinic, C2/m): density 3.95 g/cm³."], "ground_state": {"method": "r²SCAN", "program": "dft", "energy_above_hull_meV_per_atom": 19, "magnetic_order": "none"}, "run_times": {"this_property": ["r²SCAN relaxation in a fixed cell for the elastic constants, 4 runs (16 atoms, 9×9×9 k-mesh, 4 steps): 31 to 40 s each on 16 vCPUs (AMD EPYC), summing to 2.4 min."]}}